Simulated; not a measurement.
{"formula": "Cu2NiPaO6", "space_group": "C2/c", "property": "Bader charges", "method": {"name": "r²SCAN+U (U = 3 eV on Cu and 2.4 eV on Ni), with Bader's analysis of the density", "program": "our DFT code", "known_error": "In our tests on over 100 crystals, our DFT code's and VASP's mean charges of an element differed by 0.01 e in the median, and by about 0.3 e at most, in perchlorates, where our DFT code's match a calculation with all the electrons."}, "notes": ["Sites are numbered by element in the order of the structure's list, and are given only where an element's atoms differ by 0.05 e or more.", "A Bader charge is not an oxidation state: in a salt it's usually smaller, and in an alloy it also counts how the atoms share the space.", "Our own script averages the atoms' charges, and gives any maximum of the density on a bond between two like atoms of a non-metal or metalloid to those atoms.", "The values leave out spin–orbit coupling.", "The remaining notes are on the crystal's structure and ground state.", "Few compounds of Pa have been made, so a missing competing phase is likelier than usual.", "In our tests on ten oxides and oxychlorides of divalent Cu, the gap in r²SCAN with a U missed measured ones by 0.4 eV on average, and was from 1.0 too narrow to 0.4 too wide.", "r²SCAN+U can choose the wrong magnetic order, or give one to a crystal that really has none.", "Where Cu is beyond divalent, the gap and the moments can be false: r²SCAN with a U gave both to LaCuO₃, whose films are paramagnetic metals (Wang et al., arXiv:2504.07369, 2025)."], "caution": "The crystal's structure or ground state is in some doubt; see the notes after the results.", "values": {"mean_charges_e": {"Cu": 1.2, "Ni": 1.44, "Pa": 2.98, "O": -1.14}, "charges_of_unlike_sites_e": {"O1": -1.09, "O2": -1.19, "O3": -1.13}, "mean_basin_volumes_Å3": {"Cu": 10.0, "Ni": 7.8, "Pa": 14.8, "O": 11.2}}, "structure": {"cell": {"a": 10.195, "b": 8.274, "c": 5.227, "beta": 95.09}, "sites": [["Cu", "8f", 0.2502, 0.1294, 0.2995], ["Ni", "4e", 0, 0.4257, 0.25], ["Pa", "4e", 0, 0.8395, 0.25], ["O", "8f", 0.1026, 0.4065, 0.9141], ["O", "8f", 0.1216, 0.0461, 0.051], ["O", "8f", 0.1203, 0.2758, 0.4445]], "relaxed_in": "r²SCAN+U (U = 3 eV on Cu and 2.4 eV on Ni)", "starting_structure": "a calculated one from the Alexandria database"}, "ground_state": {"method": "r²SCAN+U", "program": "our DFT code", "energy_above_hull_meV_per_atom": 89, "magnetic_order": "antiferromagnetic"}, "notes_on_the_results": {"notes": ["The remaining notes are on the crystal's structure and ground state.", "Against the structure on which the magnetic orders were first compared, the lowest one's relaxation strains the crystal by up to 2.3% and shifts atoms by up to 0.12 Å."]}, "run_times": {"this_property": ["Our DFT code, r²SCAN+U single point with Bader charges (40 atoms, 90 k-points, spin-polarised): 2.5 min on 16 vCPUs (Intel Xeon)."]}}